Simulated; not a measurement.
{"formula": "Sc4CSeS2", "space_group": "P2/m", "property": "plasma frequency and Fermi velocity", "method": {"name": "r²SCAN", "program": "The DFT code and BoltzTraP2 26.3.1", "known_error": "In our tests on 28 metals, its plasma frequencies missed the measured ones by 13% in the median and were mostly too high, most of all in the magnets Fe and FeSn, at 1.7 and 2.6 times the measured."}, "notes": ["BoltzTraP2 interpolated the bands from 1092 irreducible k-points. The sums over the Fermi surface are at 300 K, without spin–orbit coupling. The plasma frequency is Drude's, unscreened. All electrons are taken to have one mean free path λ, which isn't calculated. Correlations that make electrons heavier are left out."], "structure": {"cell": {"a": 6.296, "b": 3.594, "c": 6.432, "beta": 109.01}, "sites": [["Sc", "2m", 0.2344, 0, 0.7867], ["Sc", "2n", 0.2179, 0.5, 0.2111], ["C", "1a", 0, 0, 0], ["Se", "1f", 0, 0.5, 0.5], ["S", "1e", 0.5, 0.5, 0], ["S", "1g", 0.5, 0, 0.5]], "relaxed_in": "r²SCAN", "starting_structure": "a calculated one from the Alexandria database"}, "values": {"plasma_frequency_eV": 3.29, "rms_fermi_velocity_1e5_m_per_s": 4.65, "resistivity_times_mean_free_path_1e-16_ohm_m2": 22.2, "lowest_plasma_frequency_eV": 2.67, "highest_plasma_frequency_eV": 3.68, "resistivity_times_mean_free_path_along_best_axis_1e-16_ohm_m2": 18.1, "resistivity_times_mean_free_path_along_worst_axis_1e-16_ohm_m2": 32.0}, "ground_state": {"method": "r²SCAN", "program": "dft", "energy_above_hull_meV_per_atom": 50, "magnetic_order": "none"}, "notes_on_the_results": {"notes": ["The plasma frequency is 3.68 eV at 5° from a, 3.45 along b and 2.67 at 5° from the normal to the ab plane, with a root mean square of 3.29. On their own k-mesh, these sums have 0.33 states per eV and atom at the Fermi level.", "The resistivity times λ is 18.1 × 10⁻¹⁶ Ω m² at 6° from a, 20.7 along b and 32.0 at 6° from the normal to the ab plane, with a harmonic mean of 22.2."]}, "run_times": {"this_property": ["r²SCAN single point with band energies, 5 runs (8 atoms, 336 k-points): from 12 s (bands at 160 k-points) to 21 s (bands at 320 k-points) on 16 vCPUs (Intel Xeon), summing to 92 s.", "BoltzTraP2, band interpolation and Boltzmann transport, 3 runs (8 atoms, 2 bands): from 4 s (160 irreducible k-points) to 6 s (1,092 irreducible k-points) on 4 vCPUs (Intel Xeon), summing to 15 s.", "Together these used 26 vCPU-minutes."]}}